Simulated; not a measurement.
{"material": "amorphous Si₇₄Y₂₆ oxynitride with 58% N", "nominal_atomic_percent": {"N": 34.32, "O": 24.85, "Si": 30.21, "Y": 10.61}, "how_its_cells_were_made": "The learned potential PET-MAD-S 1.6 cooled 6 melts of about 101 atoms (starting temperature 3700 to 4300 K) at 81 to 94 K/ps, with its pressure corrected to DFT's, to 45% of their starting temperature, and then to 300 K in a few ps. VASP, in r²SCAN+rVV10 without spin, then relaxed each glass's atoms and volume at 0 K. Springs kept the hot anions from pairing. So fast a quench leaves more disorder than a real glass has, and the composition may really crystallise or unmix.", "cell": "Number 2 of 6. One cell's values scatter about the glass's.", "atoms_in_the_cell": {"N": 34, "O": 24, "Si": 30, "Y": 10}, "structure": {"method": "A learned potential's quench, last relaxed in r²SCAN+rVV10 by our DFT code.", "cubic_cell_side_angstrom": 10.752, "positions_angstrom": {"N": [[1.27, 0.42, 8.88], [8.73, 0.94, 9.22], [9.62, 8.55, 2.67], [4.34, 7.62, 1.23], [9.06, 6.83, 8.78], [5.32, 5.04, 0.53], [0.99, 2.73, 4.2], [0.83, 0.78, 5.99], [4.98, 4.52, 6.7], [8.13, 0.49, 6.57], [9.1, 0.35, 3.76], [1.72, 2.78, 7.36], [10.57, 8.02, 0.22], [10.5, 8.97, 5.25], [5.62, 10.11, 5.76], [7.12, 7.19, 1.54], [1.6, 9.22, 1.9], [10.74, 5.27, 3.93], [5.85, 0.62, 8.53], [3.41, 1.96, 9.51], [8.03, 1.07, 1.21], [7.3, 9.28, 7.84], [3.37, 6.68, 7.03], [2.0, 7.18, 3.86], [3.26, 2.69, 5.01], [6.22, 7.04, 7.27], [9.35, 3.26, 5.32], [8.38, 9.34, 10.47], [2.1, 8.29, 9.15], [6.18, 7.76, 10.0], [10.35, 0.2, 1.05], [6.13, 9.78, 1.38], [4.48, 9.05, 8.01], [0.95, 5.77, 1.51]], "O": [[3.5, 0.64, 7.07], [5.68, 3.16, 9.02], [5.56, 1.98, 5.7], [10.3, 9.2, 8.5], [3.66, 10.35, 0.45], [5.56, 1.67, 0.42], [5.96, 1.25, 2.98], [3.14, 1.99, 2.43], [0.69, 5.8, 7.69], [1.76, 9.11, 6.93], [2.31, 9.86, 4.54], [10.43, 4.96, 10.19], [2.27, 5.21, 10.1], [5.51, 3.91, 3.98], [7.13, 5.09, 8.57], [9.61, 4.05, 7.95], [1.17, 3.05, 0.63], [9.55, 2.78, 2.69], [4.04, 9.35, 3.02], [7.37, 3.33, 6.84], [8.51, 5.8, 6.4], [2.72, 4.57, 3.06], [5.16, 6.67, 4.82], [7.83, 8.93, 4.81]], "Si": [[1.14, 9.53, 8.56], [4.92, 6.31, 6.37], [1.08, 4.59, 0.3], [7.08, 8.59, 0.49], [10.7, 9.22, 1.51], [9.33, 9.45, 4.09], [7.71, 6.39, 7.78], [5.64, 6.63, 0.57], [6.42, 0.72, 1.5], [1.04, 9.97, 5.6], [1.48, 5.73, 3.09], [9.54, 8.3, 9.64], [5.98, 8.31, 8.41], [9.37, 1.13, 2.31], [10.31, 3.58, 3.98], [7.55, 0.25, 8.22], [4.89, 10.55, 7.31], [6.23, 3.99, 7.82], [3.07, 8.14, 7.79], [4.84, 3.37, 5.34], [2.39, 8.74, 3.3], [1.67, 2.23, 5.73], [5.07, 1.75, 9.56], [8.9, 0.24, 10.73], [2.48, 3.02, 3.5], [10.19, 5.46, 8.67], [7.26, 9.78, 6.15], [8.75, 4.18, 6.54], [2.5, 1.43, 8.21], [4.44, 9.3, 1.32]], "Y": [[5.99, 7.99, 3.46], [9.47, 6.56, 1.71], [1.99, 0.99, 0.5], [10.19, 1.57, 7.63], [0.49, 6.87, 5.62], [7.6, 1.83, 4.84], [2.18, 7.36, 0.37], [4.95, 3.55, 1.87], [4.29, 0.57, 4.39], [2.75, 4.69, 8.12]]}}, "density": {"method": "The volume that VASP's r²SCAN+rVV10 gave after the learned potential's quench.", "known_error": "It was 4% from the measured density (root mean square) in 45 oxide glasses and dense films.", "g_per_cm3": 3.46}, "thermal_conductivity": {"method": "Calculated by the harmonic theory of Allen and Feldman, in r²SCAN+rVV10 without spin, by our plane-wave PAW DFT code. That relaxed the cell's atoms again at its volume, to 0.003 eV/Å, and found its force constants by perturbation theory, at 500 eV and Γ. They were interpolated to 4×4×4 wavevectors, with the long-ranged forces of the Born charges. A mode's diffusivity sums its couplings to the others by the heat flux, and we gave that sum's delta function a Gaussian's standard deviation of 1.6 meV, which is four spacings of the lower half of the modes. The modes have Bose–Einstein statistics, and the structure is frozen at every temperature. Anharmonicity, the long free paths of sound waves, any electrons' heat and a film's interfaces are left out.", "known_error": "It usually reads low, and it failed its check on films. For about 55 bulk oxide glasses at room temperature, it gave a median 0.8 of the measured value, and 0.65 to 1.1 for eight in ten. About a quarter of those were measured as diffusivities, which we multiplied by our own heat capacities. For 19 oxide and nitride films the median was 0.8 too, but that range was 0.5 to 1.6, and it predicted the changes between one laboratory's films no better than assuming none. In–Zn and In–Ga–Zn oxides read 0.45 to 0.75, and no oxide of Hf or Zr could be checked. Other temperatures are nearly unchecked, and the cold values can be much lower still, as Si₃N₄'s was at 100 K.", "at_300_k_w_per_m_k": 0.834, "along_x_y_and_z_at_300_k_w_per_m_k": [0.85, 0.793, 0.859], "by_temperature_w_per_m_k": {"100 K": 0.375, "150 K": 0.544, "200 K": 0.669, "250 K": 0.763, "300 K": 0.834, "400 K": 0.931, "500 K": 0.991, "600 K": 1.03}}, "dielectric_response": {"method": "Perturbation theory in r²SCAN+rVV10 by our DFT code, on a shifted 2×2×2 mesh, with the ions' part from the harmonic modes at Γ. One soft mode can dominate that part in a cell.", "known_error": "These weren't themselves checked against measurements. In 356 oxide cells both constants were a median 2% above those of a method in VASP, whose static constant erred by about 25% against measured oxides. That one was 1.6 to 1.8 times too high for five of nine films with much La or Zr, and only 0.4 to 0.6 of the four highest measured constants, those of Nb₂O₅, SrTa₂O₆, LaLuO₃ and a bismuth borate.", "electronic_dielectric_constant": 3.71, "static_dielectric_constant": 10.3, "mean_born_charges_e": {"N": -2.42, "O": -2.06, "Si": 3.18, "Y": 3.64}}, "run_times": ["r²SCAN+rVV10 relaxation, perturbation theory with a field and Allen–Feldman sums in our DFT code (98 atoms): 361 s on 16 vCPUs (AMD EPYC)."]}